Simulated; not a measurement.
{"formula": "RbF", "space_group": "Fm-3m", "property": "relaxed structure and ground state", "method": {"name": "r²SCAN", "program": "ABINIT 10.8.3", "in_general": "The crystal is relaxed with density functional theory in ABINIT, a plane-wave PAW code, using r²SCAN, a meta-GGA functional, with spin. DFT starts from a learned potential's guess (PET-MAD or PET-OMat) where that lies near the starting structure, and from the starting structure too where the guess goes far. A few collinear magnetic orders are tried wherever a moment survives, and the relaxation keeps the starting symmetry unless such an order lowers it. All this is at 0 K, for perfectly ordered crystals, without zero-point energy, spin–orbit coupling, a Hubbard U or long-range dispersion forces. ABINIT's PAW files are the JTH set, which was made with PBE.", "caveats": ["With this program's PAW files, the formation energies of some oxides, nitrides and fluorides lay 0.04 to 0.07 eV per atom from another program's in tests."]}, "values": {"volume_Å3_per_atom": 22.67, "density_g_per_cm3": 3.83, "formation_energy_eV_per_atom": -2.859, "band_gap_eV": 6.3, "least_direct_gap_eV": 6.38, "magnetic_order": "none"}, "structure": {"cell": {"a": 5.66}, "sites": [["Rb", "4a", 0, 0, 0], ["F", "4b", 0.5, 0.5, 0.5]], "relaxed_in": "r²SCAN", "starting_structure": "a measured one from the Crystallography Open Database", "before_relaxation": {"space_group": "Fm-3m", "cell": {"a": 5.64}, "sites": [["Rb", "4a", 0, 0, 0], ["F", "4b", 0.5, 0.5, 0.5]]}}, "measured": ["Measured at an unlisted temperature: a = 5.640 Å (Wyckoff, Crystal Structures, volume 1, 1963; COD 9008708). The relaxed volume is 1.1% larger."], "notes_on_the_results": {"notes": ["Relaxed RbF: space group Fm-3m, 2 atoms in the primitive cell, 22.67 Å³ per atom, 3.83 g/cm³", "Neighbours: Rb has 6 F at 2.83 Å [RbF₆ octahedron]. F has 6 Rb at 2.83 Å.", "Formation energy: −2.859 eV per atom, from bcc Rb (space group Im-3m) and F₂ molecules.", "Magnetism: no moments survive from a start with parallel spins.", "Band gap (r²SCAN): 6.30 eV, indirect, from X to Γ. The least direct gap is 6.38 eV, at Γ."]}, "run_times": {"this_calculation": ["ABINIT, r²SCAN single point, 2 runs (2 atoms): 36 s (5×5×5 k-mesh, spin-polarised, light settings) and 36 s (432 k-points) on 16 vCPUs (AMD EPYC).", "The learned potential PET-OMat, finite-difference Hessian to precondition DFT's relaxation (2 atoms): 8 s on 4 vCPUs (AMD EPYC).", "ABINIT, r²SCAN relaxation (2 atoms, 5×5×5 k-mesh, 2 steps): 38 s on 16 vCPUs (AMD EPYC).", "ABINIT, r²SCAN single point with band energies (2 atoms, 6×6×6 k-mesh, bands at 56 k-points): 38 s on 16 vCPUs (AMD EPYC).", "Together these used 40 vCPU-minutes."]}}